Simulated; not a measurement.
{"formula": "HgInAlSe4", "space_group": "I-4", "property": "relaxed structure and formation energy", "method": {"name": "r²SCAN+rVV10", "program": "dft"}, "notes": ["A learned potential took the relaxation's first steps, and DFT finished it. No distortion of lower symmetry was looked for, except any that an order of spins or orbitals brings, so the crystal may be unstable against one.", "The values with spin–orbit coupling rest on a further run, with no atom moved. All the others leave it out.", "The hull is built from a list of measured and predicted phases of these elements, in the same method. Most of those were relaxed by a learned potential and then loosely by DFT, which in a few left the potential's cell as it was.", "Our list of phases has no other structure of this formula, so none was compared.", "The gap in r²SCAN+rVV10 is typically 20 to 30% too narrow, by our tests.", "With spin–orbit coupling a gap in r²SCAN+rVV10 is usually too narrow, so it needn't be nearer the real one than the gap without."], "structure": {"cell": {"a": 5.915, "c": 10.937}, "sites": [["Hg", "2a", 0, 0, 0], ["In", "2b", 0, 0, 0.5], ["Al", "2c", 0, 0.5, 0.25], ["Se", "8g", 0.2474, 0.2422, 0.3542]], "relaxed_in": "r²SCAN+rVV10", "before_relaxation": {"source": "a calculated one, made by putting other elements into a structure from the Materials Project or the Crystallography Open Database and relaxing it with the learned potential PET-OMat", "space_group": "I-4", "cell": {"a": 6.023, "c": 11.21}, "sites": [["Hg", "2a", 0, 0, 0], ["In", "2b", 0, 0, 0.5], ["Al", "2c", 0, 0.5, 0.25], ["Se", "8g", 0.2435, 0.2456, 0.3553]]}}, "values": {"formation_energy_eV_per_atom": -0.693, "energy_above_hull_meV_per_atom": 2, "cohesive_energy_eV_per_atom": 3.26, "band_gap_eV": 1.38, "gap_is_direct": true, "least_direct_gap_eV": 1.38, "density_g_per_cm3": 5.71, "volume_Å3_per_atom": 27.33, "magnetic_order": "none", "formation_energy_with_spin_orbit_eV_per_atom": -0.696, "band_gap_with_spin_orbit_eV": 1.27, "least_direct_gap_with_spin_orbit_eV": 1.27, "dimensions_of_bonding": 3, "is_polar": false, "nearest_neighbours_Å": {"Al–Se": 2.4, "In–Se": 2.6, "Hg–Se": 2.66}, "neighbours": {"Hg": "4 Se at 2.66 Å [HgSe₄ tetrahedron]", "In": "4 Se at 2.60 Å [InSe₄ tetrahedron, angles 104 to 112°]", "Al": "4 Se at 2.40 Å [AlSe₄ tetrahedron, angles 103 to 123°]", "Se": "1 Al at 2.40 Å, 1 In at 2.60 Å and 1 Hg at 2.66 Å"}, "lowest_mixture_of_other_formulas": [{"formula": "HgAl2Se4", "space_group": "I-4", "share_of_atoms": 0.5, "formation_energy_eV_per_atom": -0.813, "structure_is_from": "the Materials Project"}, {"formula": "HgIn2Se4", "space_group": "I-4", "share_of_atoms": 0.5, "formation_energy_eV_per_atom": -0.576, "structure_is_from": "the Materials Project"}], "energy_above_that_mixture_meV_per_atom": 2}, "notes_on_the_results": {"notes": ["Through its 4 Se, Hg shares corners with 4 In and 4 Al. Through its 4 Se, In shares corners with 4 Hg and 4 Al. Through its 4 Se, Al shares corners with 4 Hg and 4 In.", "The formation energy is relative to solid Hg, fcc In, fcc Al and trigonal Se.", "The relaxed crystal is itself among the listed phases, one from OQMD.", "No moments survive from a start with parallel spins.", "The band gap is direct, at Γ."], "on_the_method": {"known_error": "On compounds with a large volume per atom in our tests, it missed measured formation enthalpies by 0.06 eV per atom and volumes by 1.7% on average. Its competing phases and elements may have used any of our builds. Put on one zero, their energies agreed within 0.13 meV per atom in nine of ten, but about one magnetic run in fifty ended in another state."}}, "run_times": {"relaxation_and_ground_state": ["The learned potential PET-MAD, first guess at the structure, which DFT may not use (7 atoms): 14 s on 4 vCPUs (Intel Xeon).", "r²SCAN+rVV10 single point, 3 runs (7 atoms): from 6 s (32 k-points) to 19 s (200 k-points) on 4 vCPUs (Intel Xeon), summing to 39 s.", "r²SCAN+rVV10 relaxation (7 atoms, 4×4×4 k-mesh, 6 steps): 11 s on 16 vCPUs (AMD EPYC).", "r²SCAN+rVV10 single point with band energies, 2 runs (7 atoms, 4×4×4 k-mesh): 8 s (bands at 3 k-points) and 10 s (bands at 62 k-points) on 4 vCPUs.", "r²SCAN+rVV10+SOC single point with band energies, 2 runs (7 atoms, 32 k-points): 16 s (bands at 8 k-points) and 21 s (with a search for the band edges over many further k-points) on 4 vCPUs.", "Together these used 10 vCPU-minutes."]}}